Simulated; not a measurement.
{"material": "amorphous SiO₂/largely crystalline HfO₂ with an oxide layer of 75% Sn and 25% Al", "family": "dipole layers between amorphous silica and largely crystalline hafnia", "design": {"dopant": "Sn", "codopant": "Al", "share": 25}, "added_cations_1e14_per_cm2": {"Al": 1.81, "Sn": 5.44}, "method": "Learned potentials made this structure. NEP89 quenched the two films, and PET-MAD relaxed them, and then, with every mass set to 25 u, melted the middle of the stack at 5000 K, held it at 3200 K for 4.5 ps, cooled it to 1400 K in 9 ps and then to 100 K, and relaxed it. r²SCAN at 500 eV (PAW, Γ point, dipole correction) then relaxed it for up to 12 steps, towards 0.12 eV/Å. Atoms tagged 0 stayed where the potentials put them, and those tagged 2 moved as one body. The undoped stacks' and crystalline oxides' values were calculated beforehand in the DFT code, with the same PAW files. A threshold shift is the vacuum step of a blank, which is the same stack with a layer of HfO₂, less this stack's.", "check_against_measurements": "This method missed its check: for six elements, differences between mean shifts were 0.32 V off, where 0.25 was allowed and predicting no change gives 0.44. That supports a large change's direction, and not its size. The other quantities are unchecked. Measured with Al alone, in other stacks: +40 mV for each 10¹⁴/cm² (Suarez-Segovia et al., IEEE Electron Device Letters), and +0.12 V for 0.56 nm of its oxide (Zheng et al., IEEE Transactions on Electron Devices, 2022). No measured shift was compared for Sn.", "limits": "There is no silicon channel, gate metal or fixed charge, and the layer was put at the interface by hand. The potentials have no explicit long-range electrostatics. PET-MAD's energies favour large dipoles more than r²SCAN's do, so it probably exaggerates differences between layers. The slab's free faces can set its gap. The melt's height is fixed by an assumed volume for each oxide, which the added thickness mostly repeats.", "note": "This is one small glass. Its step scatters from glass to glass by 0.6 to 1.2 V, depending on the layer, so only the mean of many is a prediction. A state's shares are as the DFT code divides it among the atoms, and another division would give other shares.", "zero_of_the_shifts": "The blank only adds HfO₂ to HfO₂, which should shift nothing, yet its vacuum step lies 0.26 ± 0.05 V from that of the stack with no layer, for an unknown cause. So the zero of these shifts is unsure by about that much, and those from the blank were mostly more negative than the measured ones.", "threshold_shift_of_all_cells_V": {"mean": 0.015, "standard_error": 0.067, "cells": 117, "mean_from_the_stack_with_no_layer": 0.282}, "r2SCAN": {"vacuum_step_hafnia_less_silica_eV": -1.741, "slab_gap_eV": 3.274, "highest_filled_state_shares": {"O": 0.96, "Si": 0.0, "Hf": 0.03, "Al": 0.0, "Sn": 0.01}, "lowest_empty_state_shares": {"O": 0.59, "Si": 0.03, "Hf": 0.06, "Al": 0.0, "Sn": 0.31}, "threshold_shift_V": 0.323, "largest_force_left_eV_per_angstrom": 0.092, "dopants": {"Al": {"effective_coordination_number": 3.4, "oxygen_bond_angstrom": 1.728, "share_of_its_oxygens_on_Si": 0.86, "share_of_its_oxygens_on_Hf": 0.0}, "Sn": {"effective_coordination_number": 5.5, "oxygen_bond_angstrom": 2.061, "share_of_its_oxygens_on_Si": 0.41, "share_of_its_oxygens_on_Hf": 0.72}}, "Si_O_Si_bridges": 39, "oxygens_on_one_Si": 18, "O_O_bonds": 0}, "structure_from_the_learned_potentials": {"cell_angstrom": [10.5, 10.5, 29.0], "elements": "O O O O O O Si O O O O O Si Si O O Si O O Si O O Si Si O O O Si O Si Si O O O O O Si O O O Si O O Si Si Si O Si Si Si Si Si O O Si Si O O O O O Si O O Si O O O O O O O Hf O Hf Hf O Hf Hf Hf O Hf O O O O O O O Hf Hf O Hf Hf O O O O Hf O O O Hf O O O O Hf O O O O O Hf O O O Hf Hf Hf O Hf O O O Hf Hf O O O O O O O O O O Hf Hf O O O Hf O O Al Sn O O O O O Sn O Sn O O O O Sn Sn O Sn O O O Al", "tags": "11011101000011110100001111110101011001101010001011111001111110011000000121112121222212212121211121221121211211122111211112222122112212222121112211111111111111111111111", "positions_angstrom": [[8.998, 3.298, 11.091], [3.241, 6.611, 14.529], [5.738, 10.232, 6.262], [6.238, 5.306, 13.742], [3.807, 5.171, 10.133], [4.607, 1.693, 10.434], [6.43, 6.566, 7.49], [1.366, 6.81, 16.273], [1.25, 0.537, 7.375], [0.655, 1.933, 5.254], [3.642, 8.702, 6.7], [6.142, 5.999, 9.012], [6.436, 4.791, 15.265], [4.86, 6.356, 9.975], [10.052, 1.343, 9.066], [7.188, 0.936, 14.224], [0.728, 7.141, 7.891], [2.236, 1.896, 9.425], [9.621, 7.134, 5.344], [8.644, 1.46, 8.229], [10.139, 5.967, 7.648], [3.02, 0.403, 5.582], [4.91, 2.656, 11.714], [8.063, 0.554, 12.879], [8.31, 9.483, 12.727], [7.489, 1.166, 11.511], [1.161, 3.049, 12.488], [2.2, 5.724, 15.372], [0.461, 9.756, 5.149], [6.294, 6.746, 12.953], [0.999, 1.764, 8.411], [3.67, 3.579, 12.12], [2.16, 6.698, 7.238], [0.97, 7.403, 9.444], [6.283, 3.415, 11.253], [4.944, 6.432, 6.775], [1.363, 0.512, 5.758], [7.625, 2.374, 9.115], [10.158, 8.183, 14.029], [7.773, 0.113, 8.003], [3.521, 0.865, 9.596], [8.379, 9.39, 5.832], [9.17, 3.879, 13.778], [7.14, 9.61, 6.889], [4.124, 10.233, 6.639], [3.674, 7.267, 7.41], [5.816, 3.258, 15.208], [10.28, 2.947, 6.239], [0.929, 7.16, 11.028], [9.097, 8.05, 12.8], [2.574, 9.596, 11.967], [7.607, 2.619, 10.714], [3.134, 2.738, 14.554], [0.056, 8.493, 7.295], [9.87, 8.713, 5.842], [5.792, 1.712, 14.517], [3.052, 10.122, 10.511], [9.964, 7.669, 11.499], [5.142, 1.76, 13.057], [1.274, 5.626, 11.377], [1.418, 0.069, 12.567], [9.252, 5.818, 6.292], [8.962, 2.128, 6.777], [5.461, 6.784, 11.515], [1.691, 3.188, 14.01], [9.746, 4.379, 5.648], [3.961, 7.389, 9.006], [6.796, 8.162, 7.553], [7.65, 5.815, 6.697], [4.055, 0.388, 8.133], [0.745, 3.134, 7.555], [2.045, 8.081, 11.756], [5.151, 6.681, 22.321], [8.58, 2.072, 16.594], [5.238, 10.413, 17.666], [8.694, 5.64, 17.909], [5.15, 2.797, 23.794], [7.04, 8.296, 19.77], [3.4, 4.093, 23.424], [3.6, 8.528, 14.769], [1.651, 2.797, 23.796], [6.902, 9.344, 23.422], [10.401, 0.314, 22.036], [6.9, 2.843, 21.84], [1.592, 9.368, 20.041], [5.153, 8.049, 23.792], [5.15, 10.489, 23.846], [9.615, 10.19, 15.703], [3.399, 2.842, 21.839], [3.394, 8.162, 19.651], [3.401, 9.343, 23.422], [7.183, 4.481, 18.713], [6.898, 4.093, 23.424], [10.498, 2.891, 19.747], [0.703, 2.196, 14.963], [1.572, 6.855, 20.073], [3.401, 0.315, 22.032], [7.094, 9.6, 17.026], [8.649, 6.679, 22.322], [10.404, 8.093, 21.835], [6.843, 7.024, 18.153], [10.323, 4.705, 16.899], [10.401, 9.341, 23.423], [1.777, 1.65, 20.21], [3.402, 5.566, 22.035], [7.888, 6.982, 12.801], [8.608, 7.282, 16.263], [1.65, 6.679, 22.32], [8.629, 2.049, 20.147], [8.615, 9.531, 19.423], [5.067, 1.61, 20.198], [8.651, 8.048, 23.793], [8.65, 10.49, 23.851], [6.747, 2.733, 19.661], [4.933, 1.08, 15.781], [2.695, 4.713, 16.571], [10.402, 2.841, 21.842], [8.732, 0.405, 17.564], [10.329, 8.297, 19.708], [1.424, 5.681, 18.27], [3.248, 9.603, 18.139], [5.152, 1.43, 22.321], [3.402, 8.092, 21.837], [1.65, 5.239, 23.847], [5.15, 5.239, 23.849], [5.311, 5.549, 18.619], [1.651, 1.429, 22.324], [8.652, 2.798, 23.797], [10.282, 6.978, 18.178], [1.766, 9.402, 15.262], [8.647, 5.239, 23.85], [6.899, 5.565, 22.034], [5.337, 9.328, 19.378], [6.904, 8.094, 21.836], [1.65, 8.047, 23.791], [6.903, 0.317, 22.034], [1.652, 10.488, 23.849], [3.556, 2.911, 19.711], [10.4, 4.093, 23.426], [5.199, 6.947, 20.203], [5.041, 4.252, 20.174], [8.635, 6.997, 20.201], [8.653, 1.43, 22.325], [10.398, 5.565, 22.036], [3.424, 6.543, 18.373], [2.631, 4.602, 11.241], [9.491, 3.463, 15.614], [3.135, 1.649, 17.888], [5.641, 5.815, 16.282], [6.765, 1.209, 18.283], [5.812, 7.826, 14.138], [4.716, 3.593, 17.954], [0.459, 0.186, 14.276], [7.874, 4.732, 16.023], [1.668, 0.272, 18.57], [0.031, 1.447, 18.278], [3.755, 9.475, 13.077], [9.856, 4.662, 19.295], [1.383, 4.751, 14.373], [10.413, 8.267, 16.089], [6.631, 7.796, 16.135], [0.186, 9.411, 17.837], [3.774, 2.886, 16.389], [1.872, 4.005, 19.256], [4.838, 8.773, 16.344], [9.547, 1.23, 13.102], [9.885, 2.972, 12.502]]}, "structure_after_r2SCAN": {"cell_angstrom": [10.5, 10.5, 29.0], "elements": "O O O O O O Si O O O O O Si Si O O Si O O Si O O Si Si O O O Si O Si Si O O O O O Si O O O Si O O Si Si Si O Si Si Si Si Si O O Si Si O O O O O Si O O Si O O O O O O O Hf O Hf Hf O Hf Hf Hf O Hf O O O O O O O Hf Hf O Hf Hf O O O O Hf O O O Hf O O O O Hf O O O O O Hf O O O Hf Hf Hf O Hf O O O Hf Hf O O O O O O O O O O Hf Hf O O O Hf O O Al Sn O O O O O Sn O Sn O O O O Sn Sn O Sn O O O Al", "tags": "11011101000011110100001111110101011001101010001011111001111110011000000121112121222212212121211121221121211211122111211112222122112212222121112211111111111111111111111", "positions_angstrom": [[8.954, 3.307, 10.951], [3.242, 6.464, 14.288], [5.738, 10.232, 6.262], [6.218, 5.171, 13.571], [3.771, 5.09, 9.999], [4.585, 1.718, 10.36], [6.43, 6.566, 7.49], [1.331, 6.641, 15.982], [1.25, 0.537, 7.375], [0.655, 1.933, 5.254], [3.642, 8.702, 6.7], [6.142, 5.999, 9.012], [6.405, 4.655, 15.088], [4.818, 6.295, 9.918], [10.045, 1.348, 9.07], [7.173, 0.798, 14.031], [0.728, 7.141, 7.891], [2.216, 1.874, 9.441], [9.621, 7.134, 5.344], [8.644, 1.46, 8.229], [10.139, 5.967, 7.648], [3.02, 0.403, 5.582], [4.888, 2.673, 11.63], [8.0, 0.46, 12.644], [8.172, 9.386, 12.418], [7.424, 1.171, 11.333], [1.136, 2.891, 12.262], [2.2, 5.563, 15.11], [0.461, 9.756, 5.149], [6.268, 6.626, 12.823], [0.999, 1.764, 8.411], [3.666, 3.604, 12.086], [2.16, 6.698, 7.238], [1.032, 7.424, 9.419], [6.246, 3.452, 11.165], [4.944, 6.432, 6.775], [1.363, 0.512, 5.758], [7.575, 2.413, 9.003], [10.065, 8.257, 13.823], [7.773, 0.113, 8.003], [3.505, 0.847, 9.576], [8.379, 9.39, 5.832], [9.133, 3.708, 13.586], [7.14, 9.61, 6.889], [4.124, 10.233, 6.639], [3.674, 7.267, 7.41], [5.787, 3.121, 15.037], [10.28, 2.947, 6.239], [0.929, 7.105, 10.976], [9.01, 7.995, 12.593], [2.58, 9.534, 11.897], [7.549, 2.654, 10.595], [3.059, 2.466, 14.361], [0.056, 8.493, 7.295], [9.87, 8.713, 5.842], [5.79, 1.578, 14.346], [3.08, 10.07, 10.46], [9.93, 7.579, 11.352], [5.138, 1.697, 12.902], [1.259, 5.566, 11.297], [1.428, 0.023, 12.456], [9.252, 5.818, 6.292], [8.962, 2.128, 6.777], [5.375, 6.71, 11.45], [1.655, 2.99, 13.79], [9.746, 4.379, 5.648], [3.961, 7.389, 9.006], [6.796, 8.162, 7.553], [7.65, 5.815, 6.697], [4.055, 0.388, 8.133], [0.745, 3.134, 7.555], [2.019, 8.02, 11.754], [5.098, 6.514, 22.03], [8.481, 1.977, 16.411], [5.171, 10.279, 17.46], [8.655, 5.521, 17.694], [5.097, 2.63, 23.504], [7.001, 8.17, 19.495], [3.347, 3.926, 23.134], [3.527, 8.384, 14.634], [1.598, 2.631, 23.506], [6.849, 9.177, 23.131], [10.348, 0.147, 21.745], [6.847, 2.676, 21.549], [1.554, 9.223, 19.798], [5.1, 7.882, 23.502], [5.097, 10.322, 23.556], [9.531, 10.079, 15.546], [3.346, 2.675, 21.549], [3.353, 8.009, 19.381], [3.348, 9.176, 23.131], [7.151, 4.358, 18.486], [6.845, 3.926, 23.134], [10.453, 2.76, 19.459], [0.629, 2.038, 14.744], [1.516, 6.695, 19.796], [3.348, 0.148, 21.742], [7.045, 9.441, 16.859], [8.596, 6.512, 22.032], [10.351, 7.927, 21.545], [6.804, 6.882, 17.895], [10.306, 4.552, 16.676], [10.348, 9.174, 23.133], [1.717, 1.494, 19.932], [3.349, 5.399, 21.745], [7.859, 6.871, 12.657], [8.574, 7.152, 16.012], [1.597, 6.512, 22.029], [8.583, 1.91, 19.828], [8.588, 9.397, 19.216], [5.005, 1.439, 19.909], [8.598, 7.881, 23.503], [8.597, 10.323, 23.561], [6.682, 2.601, 19.382], [4.92, 0.923, 15.581], [2.702, 4.558, 16.315], [10.349, 2.674, 21.552], [8.668, 0.299, 17.36], [10.3, 8.154, 19.447], [1.383, 5.515, 17.995], [3.185, 9.457, 17.884], [5.099, 1.263, 22.031], [3.349, 7.926, 21.547], [1.597, 5.072, 23.557], [5.097, 5.072, 23.558], [5.266, 5.396, 18.361], [1.598, 1.262, 22.033], [8.599, 2.632, 23.506], [10.264, 6.871, 17.868], [1.686, 9.246, 15.109], [8.594, 5.072, 23.56], [6.846, 5.398, 21.744], [5.27, 9.171, 19.158], [6.851, 7.927, 21.546], [1.597, 7.881, 23.5], [6.85, 0.15, 21.744], [1.599, 10.322, 23.559], [3.508, 2.756, 19.441], [10.347, 3.926, 23.136], [5.158, 6.788, 19.924], [4.989, 4.099, 19.917], [8.586, 6.837, 19.887], [8.6, 1.264, 22.035], [10.345, 5.399, 21.746], [3.38, 6.401, 18.107], [2.606, 4.539, 11.131], [9.459, 3.308, 15.413], [3.089, 1.497, 17.631], [5.582, 5.658, 16.088], [6.709, 1.058, 18.04], [5.797, 7.703, 13.999], [4.711, 3.413, 17.71], [0.354, 0.014, 14.088], [7.849, 4.611, 15.821], [1.616, 0.129, 18.316], [0.006, 1.328, 17.982], [3.757, 9.415, 13.012], [9.858, 4.561, 19.052], [1.397, 4.567, 14.13], [10.374, 8.129, 15.901], [6.605, 7.667, 15.928], [0.147, 9.284, 17.622], [3.749, 2.726, 16.15], [1.831, 3.837, 18.966], [4.798, 8.616, 16.172], [9.506, 1.076, 12.86], [9.865, 2.834, 12.298]]}, "run_times": ["melt and quench of 2 cells with the learned potential PET-MAD, 64 runs (167 atoms): 3,048 to 6,376 s each on 4 vCPUs (AMD EPYC, Intel Xeon).", "r²SCAN relaxation, 128 runs (167 atoms): 121 to 1,069 s each on 16 vCPUs (AMD EPYC, Intel Xeon).", "HSE06 single point, 2 runs (167 atoms): 649 to 962 s each on 16 vCPUs (Intel Xeon)."]}